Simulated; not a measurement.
{"formula": "Y2Mn2Co15", "space_group": "R-3m", "property": "plasma frequency and Fermi velocity", "method": {"name": "r²SCAN", "program": "The DFT code and BoltzTraP2 26.3.1", "known_error": "In our tests on 28 metals, its plasma frequencies missed the measured ones by 13% in the median and were mostly too high, most of all in the magnets Fe and FeSn, at 1.7 and 2.6 times the measured."}, "notes": ["BoltzTraP2 interpolated the bands from 5253 irreducible k-points. The sums over the Fermi surface are at 300 K, without spin–orbit coupling. The plasma frequency is Drude's, unscreened. All electrons are taken to have one mean free path λ, which isn't calculated. Correlations that make electrons heavier are left out.", "These are the figures of the magnetic order that is given, and can change much with that order.", "The remaining notes are on the crystal's structure and ground state.", "r²SCAN puts the magnetic metals Cr, Fe and Co too low in energy beside many of their compounds, so one that has been made can seem unstable, most of all where that element is among its competing phases.", "r²SCAN can give a metal moments that are too large, or that the real one lacks, and can choose the wrong order."], "values": {"plasma_frequency_eV": 3.58, "rms_fermi_velocity_1e5_m_per_s": 3.47, "resistivity_times_mean_free_path_1e-16_ohm_m2": 18.3, "lowest_plasma_frequency_eV": 3.55, "highest_plasma_frequency_eV": 3.6, "resistivity_times_mean_free_path_along_best_axis_1e-16_ohm_m2": 18.1, "resistivity_times_mean_free_path_along_worst_axis_1e-16_ohm_m2": 18.5, "spin_polarisation_of_current_percent": 84}, "structure": {"cell": {"a": 8.345, "c": 12.166}, "sites": [["Y", "6c", 0, 0, 0.3497], ["Mn", "6c", 0, 0, 0.1047], ["Co", "9d", 0.5, 0, 0.5], ["Co", "18f", 0.2847, 0, 0], ["Co", "18h", 0.1648, 0.8352, 0.4837]], "relaxed_in": "r²SCAN", "starting_structure": "a calculated one from the Alexandria database"}, "ground_state": {"method": "r²SCAN", "program": "dft", "energy_above_hull_meV_per_atom": 2, "magnetic_order": "ferromagnetic"}, "notes_on_the_results": {"notes": ["The plasma frequency is 3.60 eV in the ab plane and 3.55 along c, with a root mean square of 3.58.", "The resistivity times λ is 18.1 × 10⁻¹⁶ Ω m² in the ab plane and 18.5 along c, with a harmonic mean of 18.3.", "The mean plasma frequency is 3.44 eV for the majority spin and 1.01 eV for the minority spin, which add in squares. In these sums the two spins have 0.16 and 0.37 states per eV and atom, with root-mean-square velocities of 6.11 and 1.17 × 10⁵ m/s. With one relaxation time, the current's spin polarisation is 84%, in favour of the majority spin."]}, "run_times": {"this_property": ["r²SCAN single point with band energies, 50 runs (19 atoms, 400 k-points, spin-polarised): from 23 s (bands at 50 k-points) to 2.7 min (bands at 228 k-points) on 16 vCPUs, summing to 63 min.", "BoltzTraP2, band interpolation and Boltzmann transport, 5 runs (19 atoms): from 8 s (21 bands, 50 irreducible k-points) to 36 s (22 bands, 2,128 irreducible k-points) on 4 vCPUs (Intel Xeon), summing to 82 s.", "BoltzTraP2, band interpolation and Boltzmann transport (19 atoms, 22 bands, 5,253 irreducible k-points): 1.8 min on 32 vCPUs (AMD EPYC).", "Together these used 18 vCPU-hours."]}}